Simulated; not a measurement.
{"formula": "Ir2Al2Si", "space_group": "P-3m1", "property": "optical response and colour of a metal", "method": {"name": "r²SCAN", "program": "dft", "known_error": "In our tests on 21 metals, its reflectance near 633 nm missed the measured one by 4 percentage points in the median, but by 19 to 28 in copper, TiN and AuAl₂, and in an earlier test by 38 in VN."}, "notes": ["The spectrum is that of independent particles, without local fields or spin–orbit coupling. The free electrons' damping isn't calculated, but taken as 0.1 eV. The transitions between bands are smeared by 0.1 eV, and their lifetimes, which would smooth peaks and dips, are left out.", "A reflectance is a flat surface's at normal incidence, and the colour is that of its mirror reflection in daylight. They and ε are means over polarisations. The film is free-standing and has that mean ε, and the sunlight is AM1.5G. The sphere is far smaller than the wavelength, and a value for a range is a mean over photon energy. The dip is the lowest clear local minimum from 390 to 750 nm, and its place is only rough.", "The lowest plasmon is taken as the first energy at which ε₁ rises through zero with an ε₂ under 2, or under 5 if that zero is sharp. The strongest peak of energy loss can lie far higher."], "values": {"unscreened_plasma_energy_of_free_electrons_eV": 5.87, "least_unscreened_plasma_energy_over_polarisations_eV": 4.43, "polarisation_of_plasmon_and_onset": "across c", "lowest_plasmon_eV": 2.19, "interband_onset_eV": null, "width_of_clear_window_above_plasmon_eV": 0.0, "reflectance_percent": {"450 nm": 37, "550 nm": 25, "633 nm": 47, "650 nm": 49}, "permittivity_at_633_nm": {"ε1": -1.1, "ε2": 6.4}, "dip_in_reflectance": {"wavelength_nm": 540, "reflectance_percent": 25}, "interband_ε2": {"0.5 eV": 14, "0.75 eV": 15, "1 eV": 18, "1.25 eV": 15, "1.5 eV": 11, "2 eV": 5.8, "3 eV": 12, "5 eV": 12}, "plasmonic_quality_−ε1/ε2_at_633_nm": 0.17, "colour_CIELAB": {"L*": 64, "a*": 20, "b*": -5, "C*": 21}, "sunlight_absorbed_by_an_opaque_piece_percent": 46, "daylight_through_a_10_nm_film_percent": 55, "width_of_hyperbolic_range_eV": 0.0, "absorption_of_a_small_sphere_in_water_um2_per_um3": {"400 to 700 nm": 18, "700 to 1350 nm": 8.1}, "mean_interband_ε2_from_800_to_2500_nm": 15}, "structure": {"cell": {"a": 4.076, "c": 5.216}, "sites": [["Ir", "2d", "1/3", "2/3", 0.1532], ["Al", "2d", "1/3", "2/3", 0.6353], ["Si", "1a", 0, 0, 0]], "relaxed_in": "r²SCAN", "starting_structure": "a calculated one from the Alexandria database"}, "ground_state": {"method": "r²SCAN", "program": "dft", "energy_above_hull_meV_per_atom": 60, "magnetic_order": "none"}, "notes_on_the_results": {"notes": ["The free electrons' plasma energy is 5.87 eV (6.5 across c and 4.4 along c). The plasmon is given for light polarised across c, where the crystal conducts best. With the transitions between bands, the lowest plasmon lies at 2.19 eV, where that polarisation's ε₁ rises through zero and ε₂, with the free electrons' part, is 4.0. With such a loss a zero counts only if its width is under a fifth of its energy, and this one's width is 0.32 eV. By axis, the lowest plasmons are: 2.19 eV across c and none under 8 eV (a zero at 1.23 eV is too damped) along c.", "Up to 8 eV, the mean ε₂ of the transitions between bands has local peaks of 18 at 0.9 eV, 12 at 3.0 eV and 12 at 5.0 eV. For light polarised across c, the ε₂ of the transitions between bands is already over 1 at 0.3 eV, the lowest energy that is looked at, so no onset is given. It is over 1 at the plasmon, so no clear window, in which it would stay under 1, opens there.", "At 633 nm, by axis, ε is −4.7 + 6.2i across c and 6.3 + 6.9i along c. Depending on the polarisation, it reflects 56% across c and 30% along c, a contrast of 26 points.", "Between 0.5 and 5 eV, a small sphere of it in water absorbs with its most prominent peak at 2.09 eV, where its cross-section for each volume is 33 μm² per μm³ and ε is −2.3 + 4.7i for the polarisation that absorbs most. The sphere's plasmon needs ε₁ near −3.5 and a small ε₂.", "From 7.30 eV to 8 eV, the highest that is looked at, ε₁ is negative for one polarisation and positive for another, and that is the widest of several such stretches. But to count as hyperbolic it has to be larger in size than ε₂ in both, and no such range is 0.05 eV wide. Within that stretch it comes nearest at 7.69 eV, where ε is 1.9 + 9.3i across c and −1.8 + 8.9i along c."]}, "run_times": {"this_property": ["r²SCAN single point with independent-particle optics (5 atoms, 972 k-points, 57 bands, k·p interpolation between the k-points): 38 s on 4 vCPUs (AMD EPYC)."]}}